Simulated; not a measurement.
{"formula": "TaNi2Au", "space_group": "I-4m2", "property": "Mössbauer parameters", "of": {"nucleus": "197Au"}, "method": {"name": "r²SCAN", "program": "dft", "known_error": "Those of linear gold(I) were 11 to 38% too small, and those of square-planar gold(III) up to 1.9 mm/s off, most of all where the measured one is near zero. These runs use the DFT code's usual PAW data, as the ground state did."}, "notes": ["The hyperfine field rests on the calculated magnetic order, leaves out its orbital and dipolar parts, which can be as large, and isn't given as a value. It has hardly been tested at this nucleus, and may be several times off.", "Spin–orbit coupling is left out, which can move the gradients at and beside Ta and Au. In our tests it moved some heavy elements' by next to nothing, and Bi's in Bi₂Se₃ by over half.", "The gradients are those of the magnetic state, whose order, uneven filling of the orbitals or slight distortion can give a site a gradient or an asymmetry that the structure's symmetry forbids.", "The line was fitted to shifts from −1.47 to +2.45 mm/s, so one outside that range may be further off."], "caution": "The crystal's structure or ground state is in some doubt; see the notes after the results.", "values": {"sites": {"Au": {"isomer_shift_mm_per_s": null, "quadrupole_splitting_mm_per_s": -0.93, "Vzz_1e21_V_per_m2": -8.74, "asymmetry": 0, "Vzz_axis": "along c", "contact_hyperfine_field_T": null}}}, "structure": {"cell": {"a": 3.694, "c": 8.052}, "sites": [["Ta", "2a", 0, 0, 0], ["Ni", "2b", 0, 0, 0.5], ["Ni", "2c", 0, 0.5, 0.25], ["Au", "2d", 0, 0.5, 0.75]], "relaxed_in": "r²SCAN", "starting_structure": "a calculated one from the Alexandria database"}, "ground_state": {"method": "r²SCAN", "program": "dft", "energy_above_hull_meV_per_atom": 95, "magnetic_order": "ferromagnetic", "kind_of_order_is_decided_in_this_method": false}, "notes_on_the_results": {"notes": ["The parameters are for atoms at rest. Velocities are for the γ ray of 77.3 keV. The splitting has the sign of eQVzz, for the ground level's tabulated quadrupole moment Q of +547 mb (Stone, IAEA, INDC(NDS)-0833, 2021).", "At Au the isomer shift comes out as +4.58 mm/s.", "At Au the calculation gives a contact hyperfine field of +5.3 T, counted as positive along the crystal's net spin moment.", "By Löwdin's projections in the DFT code, Au's d orbitals hold 9.47 electrons, and dxy + dx²−y² − (dxz + dyz)/2 − dz² is +0.03, with z along the axis of Vzz. These counts move charge from anions to cations, so they compare only between sites with like neighbours, and to about 0.03 electron. A positive imbalance makes Vzz more positive, but uneven p orbitals, which aren't counted, often outweigh it.", "The isomer shift is against a source in Pt, from the density at the nucleus by a straight line that is fitted to the measured shifts of 12 sites. It misses those by nearly a fifth of their range, so the shift isn't given as a value.", "The remaining notes are on the crystal's structure and ground state.", "The magnetic order is undecided, since the lowest states are too close to rank with confidence. DFT often gives a metal weak moments that the real one lacks, so this one's may not be real."]}, "run_times": {"this_property": ["r²SCAN single point with electric field gradients (4 atoms, 18,000 k-points, spin-polarised): 85 s on 16 vCPUs (Intel Xeon).", "r²SCAN single point with electric field gradients on a coarser k-mesh as a check (4 atoms, 7,776 k-points, spin-polarised): 1.9 min on 4 vCPUs (Intel Xeon).", "r²SCAN single point (4 atoms, 3,888 k-points, spin-polarised): 2.8 min on 4 vCPUs (AMD EPYC).", "Together these used 41 vCPU-minutes."]}}